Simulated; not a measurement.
{"fragment": "CHCHCCC", "formula": "C5H2", "face": "NiSi(111)", "about": "Part of a network of reactions for the thermal atomic layer deposition of NiSi on itself. The slab was cut from the crystal at rev-vdW-DF2's lattice (a = 5.156, b = 3.364, c = 5.600 Å), and is 8.2 Å thick, with its lowest 57% of atoms held and Ni and Si outermost. In rev-vdW-DF2 it had the lowest surface energy, by only 1 to 3%, of 39 endings of 9 low-index faces that aren't polar, each in its smallest cell, at chemical potentials midway between those of the film's equilibria with its two neighbouring solids. In rev-vdW-DF2's tests of this slab with Cl, CO and an adatom, a finer k-mesh than the energies' moved an energy of adsorption by up to 0.01 eV (0.8%), a wider cell (where the site was the same) by 0.009 eV (0.7%), and more held layers by 0.03 eV (2.3%), where the percentages are of those energies' mean size.", "method": "Plane-wave PAW DFT. rev-vdW-DF2 made the structures and vibrations, from starts that learned potentials proposed, and r²SCAN+rVV10, optB88-vdW and RPBE are single points on those structures. optB88-vdW is close kin to rev-vdW-DF2, so their agreement shows little, and RPBE has no dispersion, so it binds large fragments too weakly. A star marks what is adsorbed. Each fragment is alone in its cell on a clean face, where a film that grows is crowded and rough. Energies are electronic, with no zero-point energy unless they say so. The slab is Ni42Si48, with its lowest 51 atoms held, in a cell of 1.16 nm² by 25 Å, with a dipole correction. Its k-mesh is 2×2 shifted for structures and 3×3 shifted for energies, which are extrapolated from a Gaussian smearing of 0.2 eV. Each energy had a search for lower electronic states. rev-vdW-DF2's also tested for a magnet, and the other methods have spin only where it found one. Free molecules and solids were relaxed in rev-vdW-DF2 too, in cells and meshes of their own, and each method has one cutoff for them and the slab. Atoms count as bonded within 1.22 times the sum of their covalent radii plus 0.1 Å, and hollows of different stacking aren't told apart. Wavenumbers are with the slab held still, so by the reduced mass the stretch of a bond to one of its atoms is too low, by up to about half where that atom is much the lighter.", "search": "The learned potential PET-MAD relaxed 112 starts, which were made by docking it at random sites. It then tried 96 changes to the lowest. Another learned potential relaxed 144 more starts. DFT relaxed 5 of the proposed structures.", "known_errors": ["Against 9 binding energies of H, O and small molecules on Ru, Rh and Ir, derived from measurements, the mean absolute error was 0.33 eV (29% of the mean size) in rev-vdW-DF2, 0.49 (43%) in r²SCAN+rVV10, 0.33 (29%) in optB88-vdW and 0.29 (25%) in RPBE. In rev-vdW-DF2, all of them were too strong. RPBE's error is mostly that of NH₃ and two alkanes, which it binds too weakly or not at all. In rev-vdW-DF2, 7 differences between them of over 0.2 eV (0.61 on average) were 25% off, and 100% had the right sign. So rev-vdW-DF2 missed our pass mark (0.2 eV and 25%, with differences under 50% off and 85% right in sign). Trends between faces are barely tested. No measured case had a halogen, a precursor or a large ligand, or was on Mo or a compound.", "A random 75 early fragments were searched again, about three times as hard and from another seed. In rev-vdW-DF2 that found a state over 0.1 eV lower (3% of a mean formation energy) in 6 of them, by at most 0.8 eV. The larger ones among them had had about 50 to 65 starts on PET-MAD, where later ones have 112."], "first_starts_that_became_something_else_on_PET-MAD": {"cyclo[C(CC)CHCH]*": 2, "cyclo[C(CHCH)CC]*": 1}, "formation_energy_eV": {"reaction": "5 CH4(g) → CHCHCCC* + 9 H2(g)", "rev-vdW-DF2": 7.01, "r²SCAN+rVV10": 7.6, "optB88-vdW": 7.03, "RPBE": 8.53, "range": "1.52 eV, 20% of their mean size (0.59 eV without RPBE)", "signs": "agree"}, "in_rev-vdW-DF2": {"bonded": "C to 2 Si; C to 1 Ni and 1 Si (×3)", "bonds_to_the_slab_Å": {"C1–Si(s)": [1.89, 1.9], "C2–Si(s)": [1.93], "C2–Ni(s)": [2.03], "C3–Si(s)": [1.94], "C3–Ni(s)": [2.0], "C6–Si(s)": [1.86], "C6–Ni(s)": [2.26]}, "own_bonds_Å": {"C1–C2": 1.42, "C2–C3": 1.45, "C3–C4": 1.44, "C4–H5": 1.1, "C4–C6": 1.39, "C6–H7": 1.09}, "bader_charge_e": -3.43, "bader_charges_e": {"C1": -1.36, "C2": -0.67, "C3": -0.68, "C4": -0.01, "H5": 0.06, "C6": -0.8, "H7": 0.05}, "work_function_eV": {"clean": 4.92, "with_it": 4.55}, "d_band_centre_of_the_bonded_atoms_when_clean_eV": -1.96, "largest_move_of_a_slab_atom_Å": 0.58, "wavenumbers_cm-1": "169 280 307 332 423 439 519 538 611 643 722 792 894 957 1107 1168 1262 1300 1416 2992 3041", "poses_and_their_eV_above_it_on_the_structures_mesh": [["C to 2 Si; C to 1 Ni and 1 Si (×3)", 0.0], ["C to 1 Ni and 2 Si; C to 1 Ni and 1 Si (×2); C to 1 Ni; C to 2 Ni", 0.05], ["C to 1 Ni and 2 Si; C to 1 Ni and 1 Si (×3); C to 1 Ni", 0.07], ["C to 1 Ni and 2 Si; C to 1 Ni and 1 Si; C to 2 Si; C to 1 Si", 0.3], ["C to 2 Ni and 1 Si; C to 1 Ni; C to 1 Si (×2)", 0.4]], "structure_Å": "C1 0.00 0.00 0.58; C2 -1.20 -0.71 0.83; C3 -2.47 -0.08 1.11; C4 -2.55 1.17 1.84; H5 -2.02 1.18 2.80; C6 -3.22 2.32 1.44; H7 -3.29 3.13 2.17; Si(s) 0.04 1.67 -0.32; Si(s) 1.45 -0.83 -0.30; Si(s) -1.37 -2.24 -0.34; Ni(s) -1.96 0.24 -0.79; Si(s) -3.79 -0.99 0.01; Si(s) -4.18 2.46 -0.15; Ni(s) -1.77 3.02 -0.16"}, "run_times": ["a search for a fragment's poses with the learned potential PET-MAD (97 atoms): 794 s on 16 vCPUs (AMD EPYC).", "relaxations with a learned potential, and not DFT (97 atoms): 18 s on one shared H100.", "rev-vdW-DF2 relaxation of a slab, 6 runs (90 to 97 atoms): 40 to 205 s each on 16 vCPUs (AMD EPYC).", "rev-vdW-DF2 single point on a slab, with a search for lower electronic states, 4 runs (90 to 97 atoms): 27 to 376 s each on 16 vCPUs (AMD EPYC).", "r²SCAN+rVV10 single point on a slab, with a search for lower electronic states, 2 runs (90 to 97 atoms): 126 to 199 s each on 16 vCPUs (AMD EPYC).", "optB88-vdW single point on a slab, with a search for lower electronic states, 2 runs (90 to 97 atoms): 44 to 94 s each on 16 vCPUs (AMD EPYC).", "RPBE single point on a slab, with a search for lower electronic states, 2 runs (90 to 97 atoms): 29 to 69 s each on 16 vCPUs (AMD EPYC).", "rev-vdW-DF2 force constants of an adsorbate by finite differences in the DFT code, 2 runs (97 atoms): 387 to 802 s each on 16 vCPUs (AMD EPYC)."]}